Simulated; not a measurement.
{"formula": "Tl2ZnBr4", "space_group": "P2_1/m", "property": "Bader charges", "method": {"name": "r²SCAN+rVV10, with Bader's analysis of the density", "program": "our DFT code", "known_error": "In our tests on over 100 crystals, our DFT code's and VASP's mean charges of an element differed by 0.01 e in the median, and by about 0.3 e at most, in perchlorates, where our DFT code's match a calculation with all the electrons."}, "notes": ["A Bader charge is not an oxidation state: in a salt it's usually smaller, and in an alloy it also counts how the atoms share the space.", "Our own script averages the atoms' charges, and gives any maximum of the density on a bond between two like atoms of a non-metal or metalloid to those atoms.", "The values leave out spin–orbit coupling.", "The remaining notes are on the crystal's structure and ground state.", "Without spin–orbit coupling, the gap in r²SCAN+rVV10 of a halide of Tl or Pb is typically about 10% too narrow.", "With spin–orbit coupling a gap in r²SCAN+rVV10 is usually too narrow, so it needn't be nearer the real one than the gap without."], "values": {"mean_charges_e": {"Tl": 0.72, "Zn": 1.0, "Br": -0.61}, "mean_basin_volumes_Å3": {"Tl": 31.7, "Zn": 13.1, "Br": 36.3}}, "structure": {"cell": {"a": 6.902, "b": 7.271, "c": 9.389, "beta": 109.89}, "sites": [["Tl", "2e", 0.1953, 0.25, 0.0359], ["Tl", "2e", 0.2916, 0.25, 0.5858], ["Zn", "2e", 0.799, 0.25, 0.2169], ["Br", "2e", 0.5706, 0.25, 0.3583], ["Br", "2e", 0.6269, 0.25, 0.9463], ["Br", "4f", -0.0295, 0.0082, 0.7146]], "relaxed_in": "r²SCAN+rVV10", "starting_structure": "a calculated one from the Open Quantum Materials Database"}, "ground_state": {"method": "r²SCAN+rVV10", "program": "our DFT code", "energy_above_hull_meV_per_atom": 0, "magnetic_order": "none"}, "run_times": {"this_property": ["Our DFT code, r²SCAN+rVV10 single point with Bader charges (14 atoms, 90 k-points): 14 s on 16 vCPUs (AMD EPYC)."]}}